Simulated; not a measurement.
{"formula": "RbNaMgBr4", "space_group": "P2_1/m", "property": "Bader charges", "method": {"name": "r²SCAN+rVV10, with Bader's analysis of the density", "program": "our DFT code", "known_error": "In our tests on over 100 crystals, our DFT code's and VASP's mean charges of an element differed by 0.01 e in the median, and by about 0.3 e at most, in perchlorates, where our DFT code's match a calculation with all the electrons."}, "notes": ["A Bader charge is not an oxidation state: in a salt it's usually smaller, and in an alloy it also counts how the atoms share the space.", "Our own script averages the atoms' charges, and gives any maximum of the density on a bond between two like atoms of a non-metal or metalloid to those atoms.", "The remaining notes are on the crystal's structure and ground state.", "The gap of a halide in r²SCAN+rVV10 is typically 25 to 35% too narrow, by our tests."], "structure": {"cell": {"a": 7.08, "b": 7.379, "c": 9.056, "beta": 107.18}, "sites": [["Rb", "2e", 0.2358, 0.25, 0.0537], ["Na", "2e", 0.2201, 0.25, 0.5556], ["Mg", "2e", 0.7681, 0.25, 0.6713], ["Br", "2e", 0.5366, 0.25, 0.4093], ["Br", "2e", 0.586, 0.25, 0.866], ["Br", "4f", -0.0102, 0.4952, 0.2803]], "relaxed_in": "r²SCAN+rVV10", "starting_structure": "a calculated one from the Alexandria database"}, "values": {"mean_charges_e": {"Rb": 0.86, "Na": 0.89, "Mg": 1.68, "Br": -0.86}, "mean_basin_volumes_Å3": {"Rb": 29.3, "Na": 10.6, "Mg": 6.2, "Br": 44.6}}, "ground_state": {"method": "r²SCAN+rVV10", "program": "our DFT code", "energy_above_hull_meV_per_atom": 59, "magnetic_order": "none"}, "run_times": {"this_property": ["Our DFT code, r²SCAN+rVV10 single point with Bader charges (14 atoms, 90 k-points): 16 s on 16 vCPUs (Intel Xeon)."]}}